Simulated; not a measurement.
{"formula": "Y3Zn9In2", "space_group": "Immm", "property": "plasma frequency and Fermi velocity", "method": {"name": "r²SCAN", "program": "The DFT code and BoltzTraP2 26.3.1", "known_error": "In our tests on 28 metals, its plasma frequencies missed the measured ones by 13% in the median and were mostly too high, most of all in the magnets Fe and FeSn, at 1.7 and 2.6 times the measured."}, "notes": ["BoltzTraP2 interpolated the bands from 903 irreducible k-points. The sums over the Fermi surface are at 300 K, without spin–orbit coupling. The plasma frequency is Drude's, unscreened. All electrons are taken to have one mean free path λ, which isn't calculated. Correlations that make electrons heavier are left out."], "structure": {"cell": {"a": 4.268, "b": 9.586, "c": 12.87}, "sites": [["Y", "2a", 0, 0, 0], ["Y", "4i", 0, 0, 0.2985], ["Zn", "2d", 0.5, 0, 0.5], ["Zn", "8l", 0, 0.2718, 0.1513], ["Zn", "8l", 0, 0.3713, 0.3373], ["In", "4h", 0, 0.2003, 0.5]], "relaxed_in": "r²SCAN", "starting_structure": "a calculated one from the Alexandria database"}, "values": {"plasma_frequency_eV": 3.99, "rms_fermi_velocity_1e5_m_per_s": 5.61, "resistivity_times_mean_free_path_1e-16_ohm_m2": 18.4, "lowest_plasma_frequency_eV": 3.15, "highest_plasma_frequency_eV": 4.81, "resistivity_times_mean_free_path_along_best_axis_1e-16_ohm_m2": 13.6, "resistivity_times_mean_free_path_along_worst_axis_1e-16_ohm_m2": 27.4}, "ground_state": {"method": "r²SCAN", "program": "dft", "energy_above_hull_meV_per_atom": 42, "magnetic_order": "none"}, "notes_on_the_results": {"notes": ["The plasma frequency is 4.81 eV along a, 3.83 along b and 3.15 along c, with a root mean square of 3.99. On their own k-mesh, these sums have 0.36 states per eV and atom at the Fermi level.", "The resistivity times λ is 13.6 × 10⁻¹⁶ Ω m² along a, 18.9 along b and 27.4 along c, with a harmonic mean of 18.4."]}, "run_times": {"this_property": ["r²SCAN single point with band energies, 7 runs (14 atoms, 160 k-points): from 11 s (bands at 54 k-points) to 33 s (bands at 903 k-points) on 16 vCPUs (AMD EPYC), summing to 2.8 min.", "BoltzTraP2, band interpolation and Boltzmann transport, 4 runs (14 atoms, 7 bands): from 4 s (54 irreducible k-points) to 11 s (903 irreducible k-points) on 4 vCPUs (AMD EPYC), summing to 26 s.", "Together these used 47 vCPU-minutes."]}}